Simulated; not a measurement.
{"formula": "AgGaTe2", "space_group": "P-4m2", "property": "Seebeck coefficient against doping and temperature", "of": {"carriers": "electrons"}, "method": {"name": "Boltzmann equation at a constant relaxation time, on r²SCAN's bands with spin–orbit coupling and without rVV10", "program": "The DFT code and BoltzTraP2 26.3.1", "known_error": "In our tests on six undoped semimetals at 300 K, it had the wrong sign in four, and missed the measured coefficients by 9 to 177 μV/K. In later tests with the DFT code on ScAs and WSi₂, whose bands overlap by over 1 eV, it had the right signs, and missed their small coefficients by up to 7 μV/K. In our tests on 18 doped crystals with gaps under 1 eV in r²SCAN, it missed 76 measured coefficients by 24 μV/K in the median, and nine in ten by under 100."}, "notes": ["BoltzTraP2 interpolated the bands from 235 k-points that symmetry leaves distinct, and misses further points near the edges by about 3 meV.", "The undoped values hang on the gap, and the coefficient above all on the assumption that electrons and holes have the same relaxation time.", "Each mass is that of one parabolic band with as many electrons and the same conductivity or Seebeck coefficient. Those are of the electrons alone, and count the undoped crystal's own among them.", "The values without an axis are for grains of all orientations side by side.", "While one sign of carrier conducts, the coefficient depends on how the relaxation time changes with energy, and not on its length. The second set of values has scattering in proportion to the density of states, which in doped crystals missed measurements by more, nearly always falling short, and sometimes had the wrong sign.", "Doping only moves the Fermi level in the static crystal's bands, which is crude at 10²¹ per cm³. Phonon drag and polarons are left out, and whether the crystal can be so doped or so heated isn't calculated.", "The remaining notes are on the crystal's structure and ground state.", "r²SCAN+rVV10 puts Cu's and Ag's filled d levels too high, so such a compound's gap is typically 0.6 to 1.1 eV too narrow, and can close."], "caution": "Some of these results are doubtful; see the notes after them.", "values": {"net_doping_per_cm3": [1e+18, 1e+19, 1e+20, 1e+21], "seebeck_coefficient_microvolt_per_K": {"300 K": [-137, -133, -54, null], "600 K": [-110, -161, -104, null], "900 K": [-91, -119, -142, null]}, "seebeck_coefficient_with_scattering_by_density_of_states_microvolt_per_K": {"300 K": [-51, 21, -19, null], "600 K": [-51, -33, -32, null], "900 K": [-59, -55, -41, null]}, "seebeck_coefficient_by_axis_microvolt_per_K": {"a": {"300 K": [-136, -128, -54, null], "600 K": [-114, -161, -104, null], "900 K": [-94, -122, -144, null]}, "c": {"300 K": [-143, -148, -52, null], "600 K": [-100, -162, -101, null], "900 K": [-83, -112, -136, null]}}, "conductivity_over_relaxation_time_1e18_per_ohm_m_s": {"300 K": [0.48, 1.9, 13, null], "600 K": [1.6, 2.3, 12, null], "900 K": [3.9, 4.3, 12, null]}, "conductivity_over_relaxation_time_by_axis_1e18_per_ohm_m_s": {"a": {"300 K": [0.57, 2.2, 14, null], "600 K": [1.8, 2.5, 13, null], "900 K": [4.2, 4.7, 13, null]}, "c": {"300 K": [0.3, 1.4, 11, null], "600 K": [1.3, 1.8, 9.9, null], "900 K": [3.1, 3.4, 9.4, null]}}, "undoped_seebeck_coefficient_microvolt_per_K": {"300 K": -87, "600 K": -100, "900 K": -88}, "undoped_seebeck_coefficient_with_scattering_by_density_of_states_microvolt_per_K": {"300 K": -75, "600 K": -53, "900 K": -59}, "undoped_seebeck_coefficient_by_axis_microvolt_per_K": {"a": {"300 K": -95, "600 K": -104, "900 K": -91}, "c": {"300 K": -56, "600 K": -88, "900 K": -80}}, "undoped_conductivity_over_relaxation_time_1e18_per_ohm_m_s": {"300 K": 0.37, "600 K": 1.6, "900 K": 3.8}, "undoped_conductivity_over_relaxation_time_by_axis_1e18_per_ohm_m_s": {"a": {"300 K": 0.43, "600 K": 1.7, "900 K": 4.2}, "c": {"300 K": 0.24, "600 K": 1.2, "900 K": 3.1}}, "undoped_carriers_of_each_sign_per_cm3": {"300 K": 8.5e+17, "600 K": 6.9e+18, "900 K": 2.1e+19}, "fermi_level_above_the_conduction_band_bottom_eV": {"300 K": [0.03, 0.11, 0.27, null], "600 K": [0.04, 0.07, 0.25, null], "900 K": [0.05, 0.07, 0.22, null]}, "conductivity_mass_in_electron_masses": {"300 K": [0.095, 0.15, 0.22, null], "600 K": [0.17, 0.18, 0.23, null], "900 K": [0.21, 0.21, 0.25, null]}, "seebeck_mass_in_electron_masses": {"300 K": [0.12, 0.24, 0.39, null], "600 K": [0.28, 0.3, 0.41, null], "900 K": [0.37, 0.38, 0.44, null]}, "highest_power_factor_over_relaxation_time_1e10_W_per_m_K2_s": {"300 K": 4.1, "600 K": 14, "900 K": 32}, "doping_at_that_power_factor_per_cm3": {"300 K": 3e+19, "600 K": 5e+20, "900 K": 5e+20}, "seebeck_coefficient_at_that_power_factor_microvolt_per_K": {"300 K": -89, "600 K": -57, "900 K": -85}, "with_a_coefficient_of_at_least_100_microvolt_per_K": {"highest_power_factor_over_relaxation_time_1e10_W_per_m_K2_s": {"300 K": 4.1, "600 K": 13, "900 K": 29}, "doping_at_that_power_factor_per_cm3": {"300 K": 3e+19, "600 K": 1e+20, "900 K": 3e+20}, "seebeck_coefficient_at_that_power_factor_microvolt_per_K": {"300 K": -101, "600 K": -100, "900 K": -101}}, "gap_of_these_bands_eV": 0.01}, "structure": {"cell": {"a": 4.306, "c": 6.51}, "sites": [["Ag", "1a", 0, 0, 0], ["Ga", "1c", 0.5, 0.5, 0.5], ["Te", "2g", 0, 0.5, 0.262]], "relaxed_in": "r²SCAN+rVV10", "starting_structure": "a calculated one from the Materials Project"}, "ground_state": {"method": "r²SCAN+rVV10", "program": "dft", "energy_above_hull_meV_per_atom": 32, "magnetic_order": "none"}, "notes_on_the_results": {"notes": ["The undoped crystal's own electrons and holes change the coefficient by 10 μV/K or more up to 10¹⁸ per cm³ at 300 K, up to 10¹⁹ at 600 K and up to 10¹⁹ at 900 K, and the second set's often at heavier doping and lower temperature too. Those values hang on the gap, and on giving electrons and holes the same relaxation time. r²SCAN usually makes a gap too narrow. HSE06 gives these bands a gap of 0.31 eV.", "The bands have next to no gap or overlap, against a gap of 0.12 eV without spin–orbit coupling. A narrow gap or an overlap can change much with the method, and these results with it.", "Within 0.3 eV of their bottom, the conduction bands have minima at Γ (one valley) and at R (2 valleys, 0.09 eV higher). Valleys with a barrier of under 15 meV between them count as one.", "A null Seebeck coefficient at one doping is where the Fermi level would lie over 0.5 eV beyond the gap, which wasn't calculated.", "The highest power factor is sought among the dopings of 10¹⁷ to 10²¹ per cm³ that give the coefficient the carriers' own sign, and leave the Fermi level within 0.5 eV of the gap. At 600 and 900 K it is still rising at one of those limits. At 300, 600 and 900 K its coefficient is under 100 μV/K in size, so the carriers' own conduction of heat would leave a poor thermoelectric.", "The remaining notes are on the crystal's structure and ground state.", "The crystal lies 32 meV per atom above another structure of this formula, a measured one (COD 1509354) in space group I-42d."]}, "run_times": {"this_property": ["r²SCAN single point, 2 runs (4 atoms): 5 s (72 k-points) and 10 s (288 k-points) on 4 vCPUs (AMD EPYC).", "r²SCAN single point with band energies, 3 runs (4 atoms, 245 k-points): from 5 s (bands at 3 k-points) to 17 s (bands at 123 k-points) on 4 vCPUs (AMD EPYC), summing to 30 s.", "r²SCAN+SOC single point with band energies, 2 runs (4 atoms, 150 k-points): 20 s (bands at 57 k-points) and 24 s (bands at 42 k-points) on 4 vCPUs (AMD EPYC).", "r²SCAN+SOC single point with band energies, 2 runs (4 atoms, 150 k-points): 13 s (bands at 77 k-points) and 15 s (bands at 95 k-points) on 16 vCPUs (AMD EPYC).", "BoltzTraP2, band interpolation and Boltzmann transport (4 atoms, 8 bands, 235 irreducible k-points): 10 s on 4 vCPUs (Intel Xeon).", "BoltzTraP2, band interpolation and search for valleys (4 atoms, 8 bands, 235 irreducible k-points): 11 s on 4 vCPUs (Intel Xeon).", "Together these used 15 vCPU-minutes."]}}